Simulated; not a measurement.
{"formula": "VO2F", "space_group": "Pnma", "property": "spin–orbit splittings at the band edges", "method": {"name": "r²SCAN with spin–orbit coupling", "program": "dft", "known_error": "In our tests on 11 semiconductors with no atom heavier than tellurium, r²SCAN's split-off energies were typically 5% under the measured ones (in Carrier and Wei, arXiv:cond-mat/0403409), while its gaps are usually too narrow, and its spin splittings have had only one test against measurement (Sakano et al., arXiv:1205.3005)."}, "notes": ["The bands, and so the gap, were made self-consistent with spin–orbit coupling, with no atom moved.", "The crystal has an inversion, which with time reversal keeps every level twofold, so no band's spins are split.", "Coordinates of k are in the reciprocal axes of the conventional cell.", "The remaining notes are on the crystal's structure and ground state.", "In our tests on thirteen oxides of pentavalent V, the gap in r²SCAN was from 13% narrower than the measured one to 30% wider, and more often wider."], "structure": {"cell": {"a": 12.562, "b": 3.554, "c": 4.208}, "sites": [["V", "4c", 0.0924, 0.25, 0.1109], ["O", "4c", 0.0927, 0.25, 0.484], ["O", "4c", 0.4373, 0.25, 0.5027], ["F", "4c", 0.2253, 0.25, 0.0048]], "relaxed_in": "r²SCAN+rVV10", "starting_structure": "a calculated one from the Materials Project"}, "values": {"r²SCAN_gap_without_the_coupling_eV": 2.75, "r²SCAN_gap_with_the_coupling_eV": 2.75, "valence_top_at": "zone-boundary point k = (0, 0.5, 0.5)", "conduction_bottom_at": "Γ", "valence_spin_splitting_meV": 0, "valence_spin_splitting_coefficient_α_eV_Å": 0, "conduction_spin_splitting_meV": 0, "conduction_spin_splitting_coefficient_α_eV_Å": 0}, "ground_state": {"method": "r²SCAN+rVV10", "program": "dft", "energy_above_hull_meV_per_atom": 8, "magnetic_order": "none"}, "notes_on_the_results": {"notes": ["Without the coupling, neither edge is a threefold level that lies clear of the other bands, so no split-off energy is given.", "The remaining notes are on the crystal's structure and ground state.", "Another structure of this formula, one from the Materials Project in space group Cc, lies 8 meV per atom below the crystal."]}, "run_times": {"this_property": ["r²SCAN single point, 2 runs (16 atoms): 8 s (48 k-points) and 17 s (224 k-points) on 4 vCPUs (AMD EPYC).", "r²SCAN single point with band energies (16 atoms, 48 k-points, bands at 97 k-points): 8 s on 16 vCPUs (AMD EPYC).", "r²SCAN single point with band energies, 2 runs (16 atoms, 48 k-points): 9 s (bands at 13 k-points) and 13 s (bands at 29 k-points) on 4 vCPUs (AMD EPYC).", "r²SCAN+SOC single point with band energies (16 atoms, 48 k-points, with a search for the band edges over many further k-points): 15 s on 16 vCPUs (AMD EPYC).", "Together these used 9.3 vCPU-minutes."]}}